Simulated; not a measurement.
{"formula": "GeSb2Te4", "space_group": "R3m", "property": "point defect", "of": {"defect": "Ga on Ge's site"}, "method": {"name": "HSE06 supercell at one k-point, with the atoms held where r²SCAN+rVV10 left them after a search in PBEsol, and corrected for its size", "program": "VASP 6.6.1, with our DFT code for the band gap and the permittivities, and pydefect 0.10.1 for the correction", "known_error": "Twenty donors' levels were 0.13 eV from measured ones on average, but the eight deeper than 0.1 eV were 0.3 off and the worst 1.2."}, "notes": ["Charges from +1 to −1 were calculated, in a supercell of 49 atoms whose images lie 11.2 Å apart. There, at one mean-value k-point, away from Γ, VASP relaxed eight defect structures with PBEsol, and then, with r²SCAN+rVV10, the best at each charge that the defect held. A relaxation stops, often at its first step in the second functional, once it is predicted to gain under 4 meV more in the first or 8 meV in the second, and that gain is counted. One that runs out of steps may have up to 50 meV left. The size correction (after Kumagai and Oba) uses a static permittivity of 34 to 156 by axis, from our DFT code's perturbation theory with r²SCAN. That functional gives this crystal a direct gap of only 0.25 eV, so the permittivity is a rough one, from a coarse k-mesh that avoids the points of high symmetry.", "Only the nearest neighbours are listed, so longer bonds may be left out.", "A shallow level's depth isn't the hybrid's own, since the model takes its mass and permittivity from the study in r²SCAN.", "The remaining notes are on the crystal's structure and ground state.", "Without spin–orbit coupling, a narrow gap in r²SCAN+rVV10 of a compound of Sb, Te, Hg or Tl can be too wide as well as too narrow.", "With spin–orbit coupling a gap in r²SCAN+rVV10 is usually too narrow, so it needn't be nearer the real one than the gap without."], "caution": "Some of these results are doubtful; see the notes after them.", "values": {"host_band_gap_eV": 0.4, "stable_charges": [0, -1], "transition_levels": [{"charges": "0/-1", "above_valence_band_eV": 0.0, "below_conduction_band_eV": 0.4, "kind": "shallow acceptor"}]}, "structure": {"cell": {"a": 4.243, "c": 41.948}, "sites": [["Ge", "3a", 0, 0, 0], ["Sb", "3a", 0, 0, 0.1452], ["Sb", "3a", 0, 0, 0.5739], ["Te", "3a", 0, 0, 0.2821], ["Te", "3a", 0, 0, 0.4379], ["Te", "3a", 0, 0, 0.7], ["Te", "3a", 0, 0, 0.8603]], "relaxed_in": "r²SCAN+rVV10", "starting_structure": "a calculated one from the Materials Project"}, "ground_state": {"method": "r²SCAN+rVV10", "program": "our DFT code", "energy_above_hull_meV_per_atom": 15, "magnetic_order": "none"}, "notes_on_the_results": {"notes": ["VASP then ran HSE06 on two of the defect's structures and on the perfect cell, with the atoms held. Those are the states that were stable in r²SCAN or might become so, and the hybrid hasn't tested any other charge. The valence-band top is the perfect cell's highest level, moved by r²SCAN's step from its k-point to the true top, and the gap of 0.4 eV is HSE06's by our DFT code. Spin–orbit coupling is left out, and may narrow that gap by up to a few tenths of an eV.", "As the Fermi level rises through the gap, the defect's charge goes from 0 to −1. (0/−1) is shallow: no deeper state of its hole was found, and a hydrogen-like model with a calculated band mass of 0.24 free-electron masses binds it by under 0.01 eV. No positive state was found to be stable in the gap.", "Counting from the valence-band top, the study from r²SCAN+rVV10's energies, in the same gap, has (0/−1) shallow, under 0.01 eV from the valence-band top by a hydrogen-like model.", "At a charge of −1, it has 6 Te at 2.88 to 3.24 Å, where Ge had 6 Te at 2.82 to 3.26 Å.", "In HSE06 some of the charge is in a band at a charge of 0, so that state is left out.", "These further numbers aren't settled. A state at a charge of 0 isn't counted, since some of the charge is in a band. If it is counted, then by HSE06's own states, at 0 and −1, (0/−1) lies 0.03 eV above the valence-band top. The energy of so spread a hole depends on the cell. At its one k-point, the perfect crystal's highest filled level lies 0.30 eV below the valence-band top, and the hole gains up to 0.09 eV by exchange with itself.", "The remaining notes are on the crystal's structure and ground state.", "Another structure of this formula, one from Alexandria in space group R-3m, lies 7 meV per atom below the crystal."]}, "run_times": {"this_property": ["Our DFT code, r²SCAN single point, 2 runs (7 atoms): 5 s (49 k-points) and 8 s (196 k-points) on 4 vCPUs (AMD EPYC 9R45).", "Our DFT code, r²SCAN single point with band energies, 4 runs (7 atoms): from 6 s (121 k-points, bands at 3 k-points) to 14 s (121 k-points, bands at 88 k-points) on 4 vCPUs, summing to 39 s.", "Our DFT code, HSE06 single point with band energies, 2 runs (7 atoms, 100 k-points, bands at 3 k-points): 74 to 80 s each on 16 vCPUs (AMD EPYC).", "Our DFT code, r²SCAN DFPT permittivity and Born charges with their ground state (7 atoms, 49 k-points): 4.8 min on 4 vCPUs (Intel Xeon 6975P-C).", "Our DFT code, r²SCAN DFPT Γ-point phonons with their ground state (7 atoms, 49 k-points): 14 min on 4 vCPUs (AMD EPYC 9R45).", "pydefect, finite-size charge corrections, 8 runs: 2 to 4 s each on 4 vCPUs, summing to 22 s.", "Its runs, timed or not, include those on the perfect crystal, and the semilocal search for the defect's structures."]}}